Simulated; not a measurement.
{"formula": "Fe2Co5SiB2", "space_group": "P4/mbm", "property": "plasma frequency and Fermi velocity", "method": {"name": "r²SCAN", "program": "The DFT code and BoltzTraP2 26.3.1", "known_error": "In our tests on 28 metals, its plasma frequencies missed the measured ones by 13% in the median and were mostly too high, most of all in the magnets Fe and FeSn, at 1.7 and 2.6 times the measured."}, "notes": ["BoltzTraP2 interpolated the bands from 128 irreducible k-points. The sums over the Fermi surface are at 300 K, without spin–orbit coupling. The plasma frequency is Drude's, unscreened. All electrons are taken to have one mean free path λ, which isn't calculated. Correlations that make electrons heavier are left out.", "These are the figures of the magnetic order that is given, and can change much with that order.", "The remaining notes are on the crystal's structure and ground state.", "r²SCAN puts the magnetic metals Cr, Fe and Co too low in energy beside many of their compounds, so one that has been made can seem unstable, most of all where that element is among its competing phases.", "r²SCAN can give a metal moments that are too large, or that the real one lacks, and can choose the wrong order."], "values": {"plasma_frequency_eV": 2.87, "rms_fermi_velocity_1e5_m_per_s": 3.39, "resistivity_times_mean_free_path_1e-16_ohm_m2": 24.5, "lowest_plasma_frequency_eV": 2.33, "highest_plasma_frequency_eV": 3.72, "resistivity_times_mean_free_path_along_best_axis_1e-16_ohm_m2": 14.8, "resistivity_times_mean_free_path_along_worst_axis_1e-16_ohm_m2": 36.6, "spin_polarisation_of_current_percent": 92}, "structure": {"cell": {"a": 8.432, "c": 2.757}, "sites": [["Fe", "4g", 0.1758, 0.6758, 0], ["Co", "2c", 0, 0.5, 0.5], ["Co", "8j", 0.0695, 0.2124, 0.5], ["Si", "2a", 0, 0, 0], ["B", "4g", 0.3755, 0.8755, 0]], "relaxed_in": "r²SCAN", "starting_structure": "a calculated one from the Alexandria database"}, "ground_state": {"method": "r²SCAN", "program": "dft", "energy_above_hull_meV_per_atom": 45, "magnetic_order": "ferromagnetic"}, "notes_on_the_results": {"notes": ["The plasma frequency is 2.33 eV in the ab plane and 3.72 along c, with a root mean square of 2.87.", "The resistivity times λ is 36.6 × 10⁻¹⁶ Ω m² in the ab plane and 14.8 along c, with a harmonic mean of 24.5.", "The mean plasma frequency is 2.81 eV for the majority spin and 0.56 eV for the minority spin, which add in squares. In these sums the two spins have 0.16 and 0.11 states per eV and atom, with root-mean-square velocities of 4.26 and 1.06 × 10⁵ m/s. With one relaxation time, the current's spin polarisation is 92%, in favour of the majority spin."]}, "run_times": {"this_property": ["r²SCAN single point with band energies, 4 runs (20 atoms, 450 k-points, spin-polarised): from 18 s (bands at 54 k-points) to 35 s (bands at 128 k-points) on 16 vCPUs (AMD EPYC), summing to 1.9 min.", "BoltzTraP2, band interpolation and Boltzmann transport, 2 runs (20 atoms): 6 s (19 bands, 128 irreducible k-points) and 7 s (18 bands, 54 irreducible k-points) on 4 vCPUs (Intel Xeon).", "Together these used 32 vCPU-minutes."]}}